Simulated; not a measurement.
{"formula": "Mg4Ag3", "space_group": "I4/mmm", "property": "surface energy and work function", "of": {"face": "(1 0 3)", "termination": "half a plane of Ag, with Mg at 0.37 Å, Mg at 0.90 Å, Ag at 1.29 Å and Ag at 1.78 Å beneath it as cut"}, "method": {"name": "r²SCAN on a slab", "program": "dft", "known_error": "In our r²SCAN tests, work functions were 0.2 eV too low on average and up to 0.7 (37 faces of 16 crystals), and five elements' mean surface energies within 21% of measurement; compounds' are untested."}, "notes": ["The surface stress is rough: in our test on one face of a metal, it went from 0.8 to 1.9 N/m with the mesh and the thickness.", "The cut leaves half of one plane on each side, and a face that ends in a whole plane can have very different values.", "The slab is bare and stoichiometric. A learned potential (PET-OMat) chose its cut and starting positions, from which r²SCAN relaxed it. A reconstruction may have been missed, and no other thickness was tried."], "values": {"surface_energy_J_per_m2": 1.08, "work_function_eV": 3.78, "tensile_surface_stress_averaged_over_directions_N_per_m": 1.3, "outer_atoms_move_out_from_slab_middle_A": {"Ag": -0.29}}, "structure": {"cell": {"a": 3.342, "c": 23.336}, "sites": [["Mg", "4e", 0, 0, 0.2935], ["Mg", "4e", 0, 0, 0.4307], ["Ag", "2a", 0, 0, 0], ["Ag", "4e", 0, 0, 0.1399]], "relaxed_in": "r²SCAN", "starting_structure": "a calculated one from the Alexandria database", "slab": {"atoms": 56, "thickness_A": 12.3, "surface_cell": {"a": 3.34, "b": 25.4, "gamma": 90.0}}}, "ground_state": {"method": "r²SCAN", "program": "dft", "energy_above_hull_meV_per_atom": 2, "magnetic_order": "none"}, "notes_on_the_results": {"notes": ["The cut breaks 28.3 Mg–Ag (2.83 to 2.88 Å), 18.9 Mg–Mg (3.11 to 3.34 Å) and 9.4 Ag–Ag (3.27 to 3.34 Å) bonds per nm², for the two new faces together.", "Another cut of this face gives 1.06 J/m²."]}, "run_times": {"this_property": ["The learned potential PET-OMat, first guess at the structure, which DFT may not use (7 atoms): 7 s on 4 vCPUs (Intel Xeon).", "The learned potential PET-OMat, screening and relaxations of candidate slabs, 3 runs (at most 112 atoms): from 39 s (1 face) to 2.4 min (14 faces) on 16 vCPUs (Intel Xeon), summing to 3.7 min.", "r²SCAN relaxation in a fixed cell (7 atoms, 121 k-points, cell with vacuum, 4 steps): 12 s on 4 vCPUs (Intel Xeon).", "r²SCAN relaxation in a fixed cell, 5 runs (cell with vacuum, 4 steps): from 28 s (28 atoms, 33 k-points) to 1.8 min (28 atoms, 44 k-points) on 16 vCPUs, summing to 4.7 min.", "r²SCAN single point, 4 runs (7 atoms): from 24 s (289 k-points, cell with vacuum) to 2.0 min (1,870 k-points) on 4 vCPUs (Intel Xeon), summing to 5.0 min.", "r²SCAN single point, 7 runs: from 19 s (14 atoms, 1,020 k-points) to 2.1 min (28 atoms, 85 k-points, cell with vacuum) on 16 vCPUs, summing to 5.8 min.", "Together these used 4.1 vCPU-hours.", "These runs were for 6 cuts of its faces together."]}}